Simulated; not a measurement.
{"formula": "Rb2TeBr6", "space_group": "Fm-3m", "property": "relaxed structure and ground state", "method": {"name": "PBE", "program": "VASP 6.6.1", "in_general": "The crystal is relaxed with density functional theory in VASP, a plane-wave PAW code, using PBE, a GGA functional, with spin. DFT starts from a learned potential's guess (PET-MAD or PET-OMat) where that lies near the starting structure, and from the starting structure too where the guess goes far. A few collinear magnetic orders are tried wherever a moment survives, and the relaxation keeps the starting symmetry unless such an order lowers it. All this is at 0 K, for perfectly ordered crystals, without zero-point energy, spin–orbit coupling, a Hubbard U or long-range dispersion forces. VASP gives the energies, forces and stresses, and our own optimiser moves the atoms and the cell, with the stress corrected for the finite cutoff."}, "values": {"volume_Å3_per_atom": 37.96, "density_g_per_cm3": 3.78, "formation_energy_eV_per_atom": -1.059, "band_gap_eV": 2.05, "least_direct_gap_eV": 2.27, "magnetic_order": "none"}, "structure": {"cell": {"a": 11.097}, "sites": [["Rb", "8c", 0.25, 0.25, 0.25], ["Te", "4a", 0, 0, 0], ["Br", "24e", 0.2464, 0, 0]], "relaxed_in": "PBE", "starting_structure": "a calculated one from the Materials Project", "before_relaxation": {"space_group": "Fm-3m", "cell": {"a": 11.128}, "sites": [["Rb", "8c", 0.25, 0.25, 0.25], ["Te", "4a", 0, 0, 0], ["Br", "24e", 0.2457, 0, 0]]}}, "notes_on_the_results": {"notes": ["Relaxed Rb₂TeBr₆: space group Fm-3m, 9 atoms in the primitive cell, 37.96 Å³ per atom, 3.78 g/cm³", "Neighbours: Rb has 12 Br at 3.92 Å [RbBr₁₂ cuboctahedron]. Te has 6 Br at 2.73 Å [TeBr₆ octahedron]. Br has 1 Te at 2.73 Å and 4 Rb at 3.92 Å.", "Formation energy: −1.059 eV per atom, from bcc Rb (space group Im-3m), trigonal Te (space group P3_121) and solid Br₂ (space group Cmce).", "Magnetism: no moments survive from a start with parallel spins.", "Band gap (PBE): 2.05 eV, indirect, from W to L. The least direct gap is 2.27 eV, at L."]}, "run_times": {"this_calculation": ["The learned potential PET-MAD, first guess at the structure, which DFT may not use (9 atoms): 13 s on 4 vCPUs (AMD EPYC).", "VASP, PBE single point (9 atoms, 16 k-points, spin-polarised, light settings): 22 s on 16 vCPUs (Intel Xeon).", "The learned potential PET-OMat, finite-difference Hessian to precondition DFT's relaxation, 2 runs (9 atoms): 7 to 10 s each on 4 vCPUs (AMD EPYC).", "VASP, PBE relaxation, 2 runs (9 atoms): 49 s (16 k-points, 4 steps) and 50 s (4×4×4 k-mesh, 3 steps) on 16 vCPUs.", "VASP, PBE single point with band energies (9 atoms, 3×3×3 k-mesh, bands at 33 k-points): 33 s on 16 vCPUs (AMD EPYC).", "Together these used 43 vCPU-minutes."]}}